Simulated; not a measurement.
{"formula": "GaN", "space_group": "P6_3mc", "property": "point defect", "of": {"defect": "Zn on Ga's site"}, "method": {"name": "HSE06 supercell at one k-point, with the atoms relaxed from where r²SCAN left them after a search in PBEsol, and corrected for its size, with r²SCAN's changes of energy in a larger supercell of 140 atoms", "program": "VASP 6.6.1, with our DFT code for the band gap and the permittivities, and pydefect 0.10.1 for the correction", "known_error": "Only two deep acceptors' levels were checked, which were 0.06 and 0.13 eV deeper than measured; it binds localised holes less deeply than our study in r²SCAN, by up to 2 eV in the widest gaps; those tests had no larger supercell and no relaxation in the hybrid."}, "notes": ["Charges from +3 to −1 were calculated, in a supercell of 72 atoms whose images lie 9.5 Å apart. There, at one mean-value k-point, away from Γ, VASP relaxed 18 defect structures with PBEsol, and then, with r²SCAN, the best at each charge that the defect held. A relaxation stops, often at its first step in the second functional, once it is predicted to gain under 4 meV more in the first or 8 meV in the second, and that gain is counted. One that runs out of steps may have up to 50 meV left. The size correction (after Kumagai and Oba) uses a static permittivity of 9.6 to 10.6 by axis.", "Only the nearest neighbours are listed, so longer bonds may be left out.", "The remaining notes are on the crystal's structure and ground state.", "The gap in r²SCAN is typically 20 to 30% too narrow, by our tests."], "caution": "Some of these results are doubtful; see the notes after them.", "values": {"host_band_gap_eV": 3.2, "stable_charges": [0, -1], "further_charges_may_be_stable": true, "transition_levels": [{"charges": "0/-1", "above_valence_band_eV": 0.36, "below_conduction_band_eV": 2.83}], "capture_of_a_carrier": {"charge_before": 0, "captures": "electron", "zero_phonon_line_eV": 2.83, "relaxation_energy_eV": 0.35, "mean_phonon_energy_meV": 60, "huang_rhys_factor": 5.8, "classical_barrier_to_nonradiative_capture_eV": 4.47, "emission_peak_if_radiative_eV": 2.49, "emission_width_at_300_K_eV": 0.37}}, "measured": ["Measured on GaN (P63mc): defect level above the valence band 0.4 eV (for Zn, acceptor, -/0, Ga site, photoluminescence).", "Measured on GaN (wurtzite, P63mc): defect level above the valence band 0.34 eV (for Zn, acceptor, Ga site).", "Measured on GaN (wurtzite, P63mc): defect level above the valence band 340 meV, or 0.34 eV (for Zn, acceptor)."], "structure": {"cell": {"a": 3.183, "c": 5.183}, "sites": [["Ga", "2b", "1/3", "2/3", 0], ["N", "2b", "1/3", "2/3", 0.3768]], "relaxed_in": "r²SCAN", "starting_structure": "a calculated one from the Materials Project"}, "ground_state": {"method": "r²SCAN", "program": "our DFT code", "energy_above_hull_meV_per_atom": 0, "magnetic_order": "none"}, "notes_on_the_results": {"notes": ["VASP then relaxed the perfect cell and six of the defect's structures in HSE06, on the same lattice. The perfect cell's atoms hardly moved. The valence-band top is the perfect cell's highest level, moved by r²SCAN's step from its k-point to the true top, and the gap of 3.2 eV is HSE06's by our DFT code.", "With r²SCAN, VASP also relaxed the states that are stable or nearly so in a larger supercell, of 140 atoms whose images lie 12.2 Å apart, and corrected them likewise. That changed their energies by +0.20 eV at 0 and −0.04 eV at −1. HSE06 wasn't run in that cell, and its energies at those charges are given the same changes. A still larger cell might move a level by up to as much again, either way.", "As the Fermi level rises through the gap, the defect's charge goes from 0 to −1. (0/−1) lies 0.36 eV above the valence-band top and 2.83 eV below the conduction-band bottom. No positive state was found to be stable in the gap (but no starting structure put a second hole into the first one's distortion).", "Counting from the valence-band top, the study from r²SCAN's energies, in the same gap, has (0/−1) at 0.56 eV. That study's energy at a charge of 0 isn't plain r²SCAN's, whose self-interaction tends to spread a carrier. The trapped hole's energy is taken from its orbital, as calculated in the same structure without that carrier.", "At a charge of −1, it has 4 N at 2.02 Å, where Ga had 4 N at 1.95 Å. At a charge of 0, with one unpaired electron and 36% of the atoms' spin on one N, it has 4 N at 1.99 to 2.09 Å, where Ga had 4 N at 1.95 Å.", "The defect's own relaxation in HSE06 gained 0.11 eV at +3, 0.02 eV at +2, 0.02 eV at 0 and 0.01 eV at −1. With self-interaction taken out, the study in r²SCAN traps a hole 0.56 eV from the valence-band top, at a charge of 0. Methods can differ by half an eV or more on such a carrier, even on one structure.", "At a charge of 0 the defect can capture an electron from the conduction-band bottom, which frees 2.83 eV. The atoms then move, by 1.0 amu^½ Å in mass-weighted distance, and give 0.35 eV to phonons, so the emission peaks at 2.49 eV. Of that relaxation, 0.16 eV is the correction for the cell's size, mostly for the ions' polarisation beyond it. The motion and its forces are only those within the cell. By the forces that set off that motion, the phonons' mean energy is 60 meV, and so the Huang–Rhys factor is 5.8. That makes the band 0.34 eV wide at half its height in the cold, and 0.37 eV at 300 K. The two states' parabolas cross 4.5 eV up, which is the classical barrier to capture without light. Any error in HSE06's gap passes into these energies. Stiff modes rule the phonons' mean energy, so the Huang–Rhys factor is a lower bound. In our one test, HSE06 put the emission of C in GaN 0.6 eV too low.", "These further numbers aren't settled. A state at a charge of +1 isn't counted, since a carrier is held only weakly or loosely, and a distortion that wasn't calculated might trap it. If it is counted, then by HSE06's own states, at +3, +2, +1, 0 and −1, (+1/0) lies 0.03 eV above the valence-band top. The energy of so spread a hole depends on the cell. At its one k-point, the perfect crystal's highest filled level lies 0.14 eV below the valence-band top, and the hole gains up to 0.16 eV by exchange with itself.", "HSE06 often makes so wide a gap too narrow, by a few tenths of an eV or, in the widest, by over 2 eV, so levels may lie further from one edge or both than is given, and one just inside the true gap may be missed."]}, "run_times": {"this_property": ["Our DFT code, r²SCAN single point (4 atoms, 245 k-points): 5 s on 4 vCPUs (AMD EPYC).", "Our DFT code, HSE06 single point (4 atoms, 245 k-points): 9 s on 16 vCPUs (AMD EPYC).", "Our DFT code, r²SCAN single point with band energies (4 atoms, 486 k-points, bands at 4 k-points): 3 s on 4 vCPUs (AMD EPYC).", "Our DFT code, r²SCAN DFPT Γ-point phonons, permittivity and Born charges with their ground state (4 atoms, 486 k-points, 486-point k-mesh for the density and further k-points of its own for the field's response): 17 s on 4 vCPUs (AMD EPYC).", "pydefect, finite-size charge corrections, 32 runs: 2 to 4 s each on 4 vCPUs, summing to 68 s.", "Its runs, timed or not, include those on the perfect crystal, and the semilocal search for the defect's structures."]}}